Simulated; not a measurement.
{"formula": "CaPdO3", "space_group": "Cmcm", "property": "refractive index and optical absorption", "method": {"name": "r²SCAN by independent particles, moved to HSE06's gap, without excitons, local fields, phonons or spin–orbit coupling", "program": "dft", "known_error": "In our tests on 54 crystals with direct gaps over 1.2 eV, it missed the refractive index measured below the gap by 3% on average, while Abbe numbers were about a quarter too high, and absorption near the edge was often only half the measured."}, "notes": ["If this gap lies between the filled and the empty d levels of Pd, excitations within that shell can absorb light far below it.", "The onsets share the error of HSE06's gap. We have no test on such crystals, and in our tests on nine compounds of Pd, Pt or Ir without moments, none an oxide, fluoride or chloride, HSE06 missed the measured gap by 0.3 eV on average, either way.", "Coordinates of k are in the reciprocal axes of the conventional cell."], "caution": "Some of these results are doubtful; see the notes after them.", "structure": {"cell": {"a": 3.096, "b": 9.83, "c": 7.367}, "sites": [["Ca", "4c", 0, 0.2516, 0.25], ["Pd", "4a", 0, 0, 0], ["O", "4c", 0, 0.9215, 0.25], ["O", "8f", 0, 0.3705, 0.5473]], "relaxed_in": "r²SCAN", "starting_structure": "a calculated one from the Open Quantum Materials Database"}, "values": {"refractive_index_at_long_wavelengths": 2.64, "electronic_permittivity": 6.99, "refractive_index_at_589_nm": 2.89, "refractive_index_at_589_nm_by_polarisation": {"along a": 2.96, "along b": 2.69, "along c": 2.99}, "birefringence_at_long_wavelengths": 0.233, "birefringence_at_589_nm": 0.3, "abbe_number": null, "onset_of_direct_absorption_at_1_per_μm_eV": 2.8, "onset_above_band_gap_eV": 0.29, "onset_of_direct_absorption_at_10_per_μm_eV": 3.05, "direct_absorption_at_589_nm_per_μm": 0, "efficiency_of_an_ideal_solar_cell_0.5_μm_thick_by_direct_absorption_percent": 6.9}, "ground_state": {"method": "r²SCAN", "program": "dft", "energy_above_hull_meV_per_atom": 8, "magnetic_order": "none"}, "notes_on_the_results": {"notes": ["Every transition is moved up by 1.31 eV, which makes the least direct gap 2.51 eV, as in HSE06. That is also its band gap, to within 0.02 eV.", "The transition across r²SCAN's least direct gap, at the zone-boundary point k = (0, 1, 0), is forbidden or nearly so: its Kane energy 2|p|²/m is under 0.01 eV. The first transition at that point whose mean Kane energy is 1 eV or more lies 1.22 eV higher.", "Some polarisation reaches 1 per μm at 2.76 eV, and at 2.91 eV all of them do, a spread of 0.15 eV. By axis, it is first reached at 2.79 eV along a, 2.76 eV along b and 2.91 eV along c.", "Up to 10 eV, the mean ε₂, smoothed by 0.1 eV, has a peak of 12 at 5.1 eV.", "The mean index rises by 0.2570 from 656 to 486 nm, for an Abbe number of 7.3, which doesn't count, since the crystal absorbs at or near those wavelengths.", "Sunlight (AM1.5G) offers 6.2 mA/cm² above the band gap of 2.50 eV, of which a film 500 nm thick on a mirror, with no reflection at its front, absorbs 3.4. With only the radiative loss of a perfect absorber with that gap, a film's efficiency would be 6.9%. That is as uncertain as the absorption near the edge.", "The shift exceeds the gap that it corrects, so the strength of the absorption near the edge is uncertain.", "The remaining notes are on the crystal's structure and ground state.", "The crystal lies 8 meV per atom above another structure of this formula, one built by analogy with a form of CaRhO₃, in space group P2_1/m.", "In our tests on compounds of Rh, Ir, Pd, Pt or Au with oxygen or a halogen, so narrow a gap in r²SCAN was typically 45 to 65% narrower than HSE06's, which may itself be too wide."]}, "run_times": {"this_property": ["HSE06 single point with band energies (10 atoms, 144 k-points, bands at 6 k-points): 21 s on 16 vCPUs (Intel Xeon).", "r²SCAN single point with independent-particle optics (10 atoms, 144 k-points, 93 bands, k·p interpolation between the k-points): 51 s on 4 vCPUs (Intel Xeon).", "r²SCAN single point with independent-particle optics (10 atoms, 144 k-points, 1 k-point for the optics, 33 empty bands): 11 s on 4 vCPUs (Intel Xeon).", "Together these used 9.7 vCPU-minutes."]}}